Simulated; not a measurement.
{"formula": "YZnAsS", "space_group": "R-3m", "property": "Bader charges", "method": {"name": "r²SCAN, with Bader's analysis of the density", "program": "our DFT code", "known_error": "In our tests on over 100 crystals, our DFT code's and VASP's mean charges of an element differed by 0.01 e in the median, and by about 0.3 e at most, in perchlorates, where our DFT code's match a calculation with all the electrons."}, "notes": ["A Bader charge is not an oxidation state: in a salt it's usually smaller, and in an alloy it also counts how the atoms share the space.", "Our own script averages the atoms' charges, and gives any maximum of the density on a bond between two like atoms of a non-metal or metalloid to those atoms."], "structure": {"cell": {"a": 4.253, "c": 33.678}, "sites": [["Y", "6c", 0, 0, 0.1078], ["Zn", "6c", 0, 0, 0.3061], ["As", "6c", 0, 0, 0.3825], ["S", "6c", 0, 0, 0.1978]], "relaxed_in": "r²SCAN", "starting_structure": "a calculated one from the Alexandria database"}, "values": {"mean_charges_e": {"Y": 1.98, "Zn": 0.6, "As": -1.26, "S": -1.32}, "mean_basin_volumes_Å3": {"Y": 15.1, "Zn": 15.2, "As": 29.7, "S": 28.0}}, "ground_state": {"method": "r²SCAN", "program": "our DFT code", "energy_above_hull_meV_per_atom": 72, "magnetic_order": "none"}, "notes_on_the_results": {"notes": ["The remaining notes are on the crystal's structure and ground state.", "At its size, the gap in r²SCAN is typically 20 to 40% too narrow, by our tests, and can be under half the real one."]}, "run_times": {"this_property": ["Our DFT code, r²SCAN single point with Bader charges (8 atoms, 338 k-points): 15 s on 4 vCPUs (AMD EPYC)."]}}